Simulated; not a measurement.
{"formula": "AgCuHgGeS4", "space_group": "I-4", "property": "point defect", "of": {"defect": "Sb on Ge's site"}, "method": {"name": "r²SCAN supercell at one k-point, searched from several starting structures in PBEsol, corrected for its size, and set against HSE06's band edges", "program": "VASP 6.6.1, with our DFT code for the band edges and the permittivity, and pydefect 0.10.1 for the correction", "known_error": "Twenty donors' levels were 0.15 eV from measured ones on average, but the seven deeper than 0.1 eV were 0.4 off and the worst 1.4; formation energies were 0.5 eV off for Schottky and Frenkel pairs, nearly all in halides, and a like calculation of neutral oxygen vacancies was 0.8 eV off."}, "notes": ["Charges from +1 to −1 were calculated, in a supercell of 48 atoms whose images lie 10.4 Å apart. There, at one mean-value k-point, away from Γ, VASP relaxed nine defect structures with PBEsol, and then, with r²SCAN, the best at each charge that the defect held. A relaxation stops, often at its first step in the second functional, once it is predicted to gain under 4 meV more in the first or 8 meV in the second, and that gain is counted. One that runs out of steps may have up to 50 meV left. The size correction (after Kumagai and Oba) uses a static permittivity of 11.8 to 16.1 by axis, from our DFT code's perturbation theory with r²SCAN. That functional gives this crystal a direct gap of only 0.28 eV, so the permittivity is a rough one, from a coarse k-mesh that avoids the points of high symmetry.", "Only the nearest neighbours are listed, so longer bonds may be left out.", "The remaining notes are on the crystal's structure and ground state.", "r²SCAN puts Cu's and Ag's filled d levels too high, so such a compound's gap is typically 0.6 to 1.1 eV too narrow, and can close."], "caution": "Some of these results are doubtful; see the notes after them.", "values": {"host_band_gap_eV": 1.04, "stable_charges": [1, 0], "further_charges_may_be_stable": true, "transition_levels": [{"charges": "+1/0", "above_valence_band_eV": null, "below_conduction_band_eV": null}], "formation_energy_with_fermi_level_at_valence_band_top_eV": {"+1": 0.27, "0": null}, "formation_energy_with_fermi_level_in_mid_gap_eV": 0.79, "growth_for_these_energies": {"favours_the_defect": "most", "chemical_potentials_from_elements_at_0_K_eV": {"Sb": -0.09, "Ge": -0.29}, "in_equilibrium_with": ["the phases into which the crystal would decompose, in its place", "solid Ag₂HgGeS₄ from the Materials Project", "solid GeS₂ from the Materials Project", "solid HgS from the Materials Project", "solid Cu₅Ge₂S₇ (structure by analogy)", "solid Hg₃Sb₂S₃ (structure by analogy)"]}}, "structure": {"cell": {"a": 5.632, "c": 10.804}, "sites": [["Ag", "2a", 0, 0, 0], ["Cu", "2b", 0, 0, 0.5], ["Hg", "2c", 0, 0.5, 0.25], ["Ge", "2d", 0, 0.5, 0.75], ["S", "8g", 0.2051, 0.2579, 0.6237]], "relaxed_in": "r²SCAN", "starting_structure": "a calculated one from the Open Quantum Materials Database"}, "ground_state": {"method": "r²SCAN", "program": "our DFT code", "energy_above_hull_meV_per_atom": 6, "magnetic_order": "none"}, "notes_on_the_results": {"notes": ["Aligned by the mean electrostatic potential, HSE06's valence-band top lies 0.58 eV below r²SCAN's, and its conduction-band bottom 0.17 eV above r²SCAN's, whose gap is 0.28 eV with the supercell's settings. These values leave out spin–orbit coupling, which narrows the ground state's gap by 0.03 eV. Unless it is said below, a deep level stays put while those edges move, so its depth changes by that edge's shift.", "The level (+1/0) isn't settled: at a charge of 0, not every starting structure settled in the search for a distortion that traps its electron. It isn't known whether the defect can turn negative.", "At a charge of +1, it has 4 S at 2.40 Å, where Ge had 4 S at 2.25 Å.", "These energies put the crystal 6 meV per atom above its competing phases of other formulas, which is within the functional's error, so it is taken as level with them, which narrows the chemical potentials' range or fixes them.", "These further numbers aren't settled. A state at a charge of 0 isn't counted, since a carrier might trap itself more deeply. If it is counted, then by r²SCAN's own states, at +1, 0 and −1, (+1/0) lies 0.02 eV below the conduction-band bottom. At a charge of 0 the search for a trapped electron found one that is bound by 0.06 eV, but only 14% of it lies on its leading atom. The distortion that traps the electron costs 0.30 eV, so that its light would peak at 0.68 eV.", "These numbers aren't settled, and are only for information. With the Fermi level at the valence-band top, the formation energy came out at 1.30 eV or less at a charge of 0. A bound isn't a run's energy, but that of the next charge with a weakly bound carrier added.", "With the Fermi level at the valence-band top, the formation energy is 2.52 eV at a charge of −1. By these runs that charge is never stable, and in a larger cell the defect may not keep it."]}, "run_times": {"this_property": ["Our DFT code, r²SCAN single point (8 atoms, 4×4×4 k-mesh): 8 s on 4 vCPUs (Intel Xeon Platinum 8488C).", "Our DFT code, HSE06 single point with band energies (8 atoms, 5×5×5 k-mesh, bands at 1 k-point): 70 s on 16 vCPUs (AMD EPYC).", "Our DFT code, r²SCAN single point with band energies (8 atoms, 5×5×5 k-mesh, bands at 4 k-points): 10 s on 4 vCPUs (AMD EPYC).", "Our DFT code, r²SCAN DFPT permittivity and Born charges with their ground state (8 atoms, 4×4×4 k-mesh): 6.6 min on 4 vCPUs (AMD EPYC).", "Our DFT code, r²SCAN DFPT Γ-point phonons with their ground state (8 atoms, 4×4×4 k-mesh): 6.0 min on 16 vCPUs (AMD EPYC).", "pydefect, finite-size charge corrections, 14 runs: 1 to 4 s each on 4 vCPUs (AMD EPYC), summing to 35 s.", "Its runs, timed or not, include those on the perfect crystal, and any on an element, but not those behind its hull of competing phases."]}}